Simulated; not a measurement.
{"formula": "Li5ReO6", "space_group": "C2/m", "property": "a calculation that gave no result", "of": {"calculation": "the study of a defect in DD-RSH-CAM", "settings": {"put": "Li", "on": "interstitial"}}, "method": {"name": "the study of a defect in DD-RSH-CAM, for the crystal as relaxed in r²SCAN", "program": "VASP 6.6.1"}, "notes": ["The remaining notes are on the crystal's structure and ground state.", "The gap in r²SCAN is typically 20 to 30% too narrow, by our tests."], "structure": {"cell": {"a": 5.029, "b": 8.676, "c": 4.997, "beta": 110.03}, "sites": [["Li", "2a", 0, 0, 0], ["Li", "4g", 0, 0.3233, 0], ["Li", "4h", 0, 0.1663, 0.5], ["Re", "2d", 0, 0.5, 0.5], ["O", "4i", 0.2717, 0, 0.7266], ["O", "8j", 0.2304, 0.3468, 0.734]], "relaxed_in": "r²SCAN", "starting_structure": "a measured one from the Crystallography Open Database"}, "ground_state": {"method": "r²SCAN", "program": "our DFT code", "energy_above_hull_meV_per_atom": 0, "magnetic_order": "none"}, "notes_on_the_results": {"notes": ["Not enough of the hybrid's runs finished soundly to give an energy."]}, "run_times": {"this_calculation": ["Our DFT code, r²SCAN DFPT permittivity and Born charges with their ground state (12 atoms, 135 k-points, further k-points of its own for the field's response): 10 s on 16 vCPUs (AMD EPYC).", "Our DFT code, RPA@r²SCAN dielectric matrix at one q-point with its ground state (12 atoms, 5 k-points, 919 empty bands, 150 eV screening cutoff): 9 s on 16 vCPUs (Intel Xeon).", "Our DFT code, DD-RSH-CAM single point (12 atoms, 100 k-points): 45 s on 16 vCPUs (Intel Xeon).", "Our DFT code, DD-RSH-CAM's screened stand-in single point with band energies (12 atoms, 100 k-points, bands at 6 k-points): 88 s on 16 vCPUs (Intel Xeon).", "Our DFT code, r²SCAN single point (12 atoms, 100 k-points): 5 s on 4 vCPUs (AMD EPYC).", "Our DFT code, HSE06 single point with band energies (12 atoms, 100 k-points, bands at 6 k-points): 57 s on 16 vCPUs (Intel Xeon).", "Our DFT code, r²SCAN single point with band energies (12 atoms, 6×6×6 k-mesh, bands at 4 k-points): 5 s on 4 vCPUs (AMD EPYC).", "Our DFT code, r²SCAN DFPT Γ-point phonons, permittivity and Born charges with their ground state (12 atoms, 135 k-points, further k-points of its own for the field's response): 17 s on 16 vCPUs (AMD EPYC).", "pydefect, finite-size charge corrections, 14 runs: 2 to 5 s each on 4 vCPUs (AMD EPYC), summing to 41 s."]}}